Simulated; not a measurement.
{"formula": "GeS", "space_group": "P2_1/m", "property": "point defect", "of": {"defect": "S on Ge's site"}, "method": {"name": "r²SCAN+rVV10 supercell at one k-point, searched from several starting structures in PBEsol, corrected for its size, and set against HSE06's band edges", "program": "VASP 6.6.1, with our DFT code for the band edges and the permittivity, and pydefect 0.10.1 for the correction"}, "notes": ["Charges from +2 to −2 were calculated, in a supercell of 48 atoms whose images lie 10.6 Å apart. There, at one mean-value k-point, away from Γ, VASP relaxed 21 defect structures with PBEsol, and then, with r²SCAN+rVV10, the best at each charge that the defect held. A relaxation stops, often at its first step in the second functional, once it is predicted to gain under 4 meV more in the first or 8 meV in the second, and that gain is counted. One that runs out of steps may have up to 50 meV left. The size correction (after Kumagai and Oba) uses a static permittivity of 10 to 40 by axis.", "Only the nearest neighbours are listed, so longer bonds may be left out."], "caution": "Some of these results are doubtful; see the notes after them.", "structure": {"cell": {"a": 4.495, "b": 3.636, "c": 5.639, "beta": 110.66}, "sites": [["Ge", "2e", 0.2421, 0.25, 0.389], ["S", "2e", 0.1326, 0.25, 0.7771]], "relaxed_in": "r²SCAN+rVV10", "starting_structure": "a calculated one from the Alexandria database"}, "values": {"stable_charges": null, "transition_levels": null, "formation_energy_with_fermi_level_at_valence_band_top_eV": null, "formation_energy_with_fermi_level_in_mid_gap_eV": null}, "ground_state": {"method": "r²SCAN+rVV10", "program": "our DFT code", "energy_above_hull_meV_per_atom": 50, "magnetic_order": "none"}, "notes_on_the_results": {"notes": ["The band edges are HSE06's, by our DFT code, 0.5 eV apart. Aligned by the mean electrostatic potential, HSE06's valence-band top lies 0.11 eV below r²SCAN+rVV10's, and its conduction-band bottom 0.18 eV above r²SCAN+rVV10's, whose gap is 0.18 eV with the supercell's settings. Unless it is said below, a deep level stays put while those edges move, so its depth changes by that edge's shift.", "The defect's levels aren't settled, since at a charge of −1 the whole cell rearranged. Started from the same rearrangement, the perfect supercell falls by 0.15 eV in PBEsol, so at the search's rough settings the crystal itself isn't stable.", "The study goes on without counting those runs of the defect, so none of the numbers below is settled. As the Fermi level rises through the gap, the defect's charge goes from 0 to −1, then −2. (0/−1) isn't settled: at a charge of −1, a state that holds its hole may be missing. The charge of 0 may not be stable at all, since the state at a charge of −1 may lie lower. (−1/−2) isn't settled: at a charge of −1, a state that holds its hole may be missing. Whatever that state's energy, the charges 0 and −2 cross 0.02 eV above the valence-band top and 0.44 eV below the conduction-band bottom.", "At a charge of 0, it has 1 S at 2.01 Å and 2 Ge at 2.33 to 3.02 Å, where Ge had 3 S at 2.42 Å and 2 Ge at 2.86 Å (of which 2 S are now 3.10 to 3.28 Å away), and lies 0.7 Å off the site, and one Ge atom has moved 0.7 Å towards the defect's site. At a charge of −2, it has 2 Ge at 2.10 to 2.48 Å, where Ge had 3 S at 2.42 Å and 2 Ge at 2.86 Å (of which 1 Ge is now 3.08 Å away and 3 S are now 3.01 to 3.67 Å away), and lies 1.3 Å off the site, and 3 Ge atoms have moved 0.8 Å off their sites.", "Formation energy, not settled: 1.34 eV with the Fermi level in mid-gap (1.76 eV at the valence-band top and 0.88 eV at the conduction-band bottom), under the conditions of growth that favour the defect most, with chemical potentials, counted from the elements at 0 K, of −0.60 eV for S and 0.00 eV for Ge, in equilibrium with elemental Ge and solid GeS₂ from the Materials Project. These energies put the crystal 50 meV per atom above its competing phases of other formulas, so it is taken as level with them, which narrows the chemical potentials' range or fixes them.", "At a charge of −1 at least one starting structure didn't settle, or rearranged the whole cell, and is left out.", "These further numbers aren't settled. Another state at a charge of −1 isn't counted, since the whole cell rearranged. If it is counted, then by r²SCAN+rVV10's own states, at +2, +1, 0, −1 and −2, (−1/−2) lies 0.13 eV above the valence-band top. A carrier in a wide orbital is counted from its band edge there, and moves with it from r²SCAN to HSE06. The energy of so spread a hole depends on the cell. At its one k-point, the perfect crystal's highest filled level lies 0.57 eV below the valence-band top. A rearranged cell's energy may include the 0.15 eV that the perfect supercell gains too.", "The remaining notes are on the crystal's structure and ground state.", "Another structure of this formula, a measured one (COD 2107064) in space group Pnma, whose strongest bonds, judged by their lengths, form layers, lies 30 meV per atom below the crystal.", "In r²SCAN+rVV10, a gap as narrow as this crystal's is often half the real one, or less."], "on_the_method": {"known_error": "This sort of defect wasn't checked systematically, but donors' levels deeper than 0.1 eV were 0.4 eV from measured ones on average, and anion vacancies' 0.6 eV; formation energies were 0.5 eV off for Schottky and Frenkel pairs, nearly all in halides, and a like calculation of neutral oxygen vacancies was 0.8 eV off."}}, "run_times": {"this_property": ["Our DFT code, r²SCAN single point, 2 runs (4 atoms): 4 s (96 k-points) and 8 s (420 k-points) on 4 vCPUs (AMD EPYC).", "Our DFT code, r²SCAN single point with band energies, 4 runs (4 atoms, 270 k-points): from 5 s (bands at 20 k-points) to 10 s (bands at 390 k-points) on 4 vCPUs (AMD EPYC), summing to 29 s.", "Our DFT code, HSE06 single point with band energies, 3 runs (4 atoms, 180 k-points): from 54 s (bands at 5 k-points) to 69 s (bands at 10 k-points) on 16 vCPUs (AMD EPYC), summing to 3.0 min.", "Our DFT code, r²SCAN single point with band energies (4 atoms, 200 k-points, bands at 4 k-points): 6 s on 4 vCPUs (AMD EPYC).", "Our DFT code, r²SCAN DFPT Γ-point phonons, permittivity and Born charges with their ground state (4 atoms, 420 k-points, further k-points of its own for the field's response): 32 s on 16 vCPUs (AMD EPYC).", "pydefect, finite-size charge corrections, 20 runs: 2 s each on 4 vCPUs (Intel Xeon), summing to 40 s.", "Its runs, timed or not, include those on the perfect crystal, and any on an element, but not those behind its hull of competing phases."]}}